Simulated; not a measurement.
{"formula": "Rb3K2AgBr6", "space_group": "C2/m", "property": "electric field gradients and quadrupole couplings", "method": {"name": "r²SCAN+rVV10", "program": "dft", "known_error": "In our tests on 74 crystals, 83 quadrupole couplings of various elements lay typically 10% from the measured ones, and within 25% four times in five, though small ones can be far off."}, "notes": ["The gradients are for atoms at rest. Vzz is the tensor's principal value of largest size. A coupling is the size of eQVzz/h, for the isotope's tabulated quadrupole moment Q (Stone, IAEA, INDC(NDS)-0833, 2021). A site's number counts its element's sites in the structure's order.", "The remaining notes are on the crystal's structure and ground state.", "r²SCAN+rVV10 puts Cu's and Ag's filled d levels too high, so such a compound's gap is typically 1 to 2 eV too narrow, and can close."], "caution": "Some of these results are doubtful; see the notes after them.", "structure": {"cell": {"a": 7.987, "b": 13.824, "c": 8.039, "beta": 109.45}, "sites": [["Rb", "2a", 0, 0, 0], ["Rb", "4g", 0, 0.3277, 0], ["K", "4h", 0, 0.165, 0.5], ["Ag", "2d", 0, 0.5, 0.5], ["Br", "4i", 0.2659, 0, 0.7268], ["Br", "8j", 0.2286, 0.3446, 0.7216]], "relaxed_in": "r²SCAN+rVV10", "starting_structure": "a calculated one from the Alexandria database"}, "values": {"sites": {"Rb1": {"Vzz_1e21_V_per_m2": -3.53, "asymmetry": 0.41, "isotope": "87Rb", "quadrupole_coupling_size_MHz": 11.4, "highest_NQR_line_MHz": 5.86}, "Rb2": {"Vzz_1e21_V_per_m2": -2.37, "asymmetry": 0.26, "isotope": "87Rb", "quadrupole_coupling_size_MHz": 7.65, "highest_NQR_line_MHz": 3.87}, "K": {"Vzz_1e21_V_per_m2": 0.89, "asymmetry": 0.06, "isotope": "39K", "quadrupole_coupling_size_MHz": 1.3, "highest_NQR_line_MHz": 0.649}, "Ag": {"Vzz_1e21_V_per_m2": 0.38, "asymmetry": 0.82}, "Br1": {"Vzz_1e21_V_per_m2": 6.9, "asymmetry": 0.18, "Vzz_axis": "towards a neighbouring Ag", "isotope": "79Br", "quadrupole_coupling_size_MHz": 51.5, "highest_NQR_line_MHz": 25.9}, "Br2": {"Vzz_1e21_V_per_m2": 7.1, "asymmetry": 0.1, "Vzz_axis": "towards a neighbouring Ag", "isotope": "79Br", "quadrupole_coupling_size_MHz": 53.0, "highest_NQR_line_MHz": 26.6}}}, "ground_state": {"method": "r²SCAN+rVV10", "program": "dft", "energy_above_hull_meV_per_atom": 42, "magnetic_order": "none"}, "notes_on_the_results": {"notes": ["By Löwdin's projections, Br1's p orbital along the axis of Vzz holds 1.89 electrons, and the two across it 1.93 each on average; Br2's p orbital along the axis of Vzz holds 1.89 electrons, and the two across it 1.93 each on average. These counts move charge from anions to cations, so they compare only between sites with like neighbours, and to about 0.03 electron. In our tests an imbalance of under 0.2 electron followed the gradient poorly.", "Where the asymmetry is near 1, Vzz's sign and axis say little."]}, "run_times": {"this_property": ["r²SCAN+rVV10 single point with electric field gradients (12 atoms, 96 k-points): 13 s on 16 vCPUs (Intel Xeon).", "r²SCAN+rVV10 single point (12 atoms, 96 k-points): 14 s on 16 vCPUs (Intel Xeon).", "Together these used 7.2 vCPU-minutes."]}}